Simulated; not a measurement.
{"formula": "YMg3Al8", "space_group": "P3m1", "property": "plasma frequency and Fermi velocity", "method": {"name": "r²SCAN", "program": "The DFT code and BoltzTraP2 26.3.1", "known_error": "In our tests on 28 metals, its plasma frequencies missed the measured ones by 13% in the median and were mostly too high, most of all in the magnets Fe and FeSn, at 1.7 and 2.6 times the measured."}, "notes": ["BoltzTraP2 interpolated the bands from 806 irreducible k-points. The sums over the Fermi surface are at 300 K, without spin–orbit coupling. The plasma frequency is Drude's, unscreened. All electrons are taken to have one mean free path λ, which isn't calculated. Correlations that make electrons heavier are left out."], "structure": {"cell": {"a": 5.482, "c": 8.667}, "sites": [["Y", "1a", 0, 0, 0], ["Mg", "1a", 0, 0, 0.377], ["Mg", "1b", "1/3", "2/3", 0.5005], ["Mg", "1b", "1/3", "2/3", 0.8662], ["Al", "1c", "2/3", "1/3", 0.4408], ["Al", "1c", "2/3", "1/3", 0.9359], ["Al", "3d", 0.496, 0.504, 0.187], ["Al", "3d", 0.8378, 0.1622, 0.6849]], "relaxed_in": "r²SCAN", "starting_structure": "a calculated one from the Alexandria database"}, "values": {"plasma_frequency_eV": 4.37, "rms_fermi_velocity_1e5_m_per_s": 6.77, "resistivity_times_mean_free_path_1e-16_ohm_m2": 18.6, "lowest_plasma_frequency_eV": 3.54, "highest_plasma_frequency_eV": 4.73, "resistivity_times_mean_free_path_along_best_axis_1e-16_ohm_m2": 16.2, "resistivity_times_mean_free_path_along_worst_axis_1e-16_ohm_m2": 26.3}, "ground_state": {"method": "r²SCAN", "program": "dft", "energy_above_hull_meV_per_atom": 5, "magnetic_order": "none"}, "notes_on_the_results": {"notes": ["The plasma frequency is 4.73 eV in the ab plane and 3.54 along c, with a root mean square of 4.37. On their own k-mesh, these sums have 0.30 states per eV and atom at the Fermi level.", "The resistivity times λ is 16.2 × 10⁻¹⁶ Ω m² in the ab plane and 26.3 along c, with a harmonic mean of 18.6."]}, "run_times": {"this_property": ["r²SCAN single point with band energies, 7 runs (12 atoms, 243 k-points): from 9 s (bands at 54 k-points) to 27 s (bands at 806 k-points) on 16 vCPUs (AMD EPYC), summing to 1.9 min.", "BoltzTraP2, band interpolation and Boltzmann transport, 4 runs (12 atoms, 8 bands): from 5 s (54 irreducible k-points) to 12 s (806 irreducible k-points) on 4 vCPUs (Intel Xeon), summing to 28 s.", "Together these used 32 vCPU-minutes."]}}